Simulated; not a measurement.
{"formula": "NaLaBr4", "space_group": "P2/c", "property": "spin–orbit splittings at the band edges", "method": {"name": "r²SCAN with spin–orbit coupling", "program": "dft", "known_error": "In our tests on 11 semiconductors with no atom heavier than tellurium, r²SCAN's split-off energies were typically 5% under the measured ones (in Carrier and Wei, arXiv:cond-mat/0403409), while its gaps are usually too narrow, and its spin splittings have had only one test against measurement (Sakano et al., arXiv:1205.3005)."}, "notes": ["The bands, and so the gap, were made self-consistent with spin–orbit coupling, with no atom moved.", "The crystal has an inversion, which with time reversal keeps every level twofold, so no band's spins are split.", "Coordinates of k are in the reciprocal axes of the conventional cell.", "The remaining notes are on the crystal's structure and ground state.", "The gap of a halide in r²SCAN+rVV10 is typically 25 to 35% too narrow, by our tests."], "values": {"r²SCAN_gap_without_the_coupling_eV": 4.0, "r²SCAN_gap_with_the_coupling_eV": 3.89, "valence_top_at": "Γ", "conduction_bottom_at": "near k = (0.33, 0, −0.25)", "valence_spin_splitting_meV": 0, "valence_spin_splitting_coefficient_α_eV_Å": 0, "conduction_spin_splitting_meV": 0, "conduction_spin_splitting_coefficient_α_eV_Å": 0}, "structure": {"cell": {"a": 6.821, "b": 8.09, "c": 7.308, "beta": 88.61}, "sites": [["Na", "2e", 0, 0.1458, 0.25], ["La", "2f", 0.5, 0.6766, 0.25], ["Br", "4g", 0.2427, 0.1032, 0.5658], ["Br", "4g", 0.2584, 0.4013, 0.082]], "relaxed_in": "r²SCAN+rVV10", "starting_structure": "a calculated one, made by putting other elements into a structure from the Materials Project or the Crystallography Open Database and relaxing it with the learned potential PET-OMat"}, "ground_state": {"method": "r²SCAN+rVV10", "program": "dft", "energy_above_hull_meV_per_atom": 77, "magnetic_order": "none"}, "notes_on_the_results": {"notes": ["Without the coupling, neither edge is a threefold level that lies clear of the other bands, so no split-off energy is given."]}, "run_times": {"this_property": ["r²SCAN single point, 2 runs (12 atoms): 12 s (36 k-points) and 22 s (96 k-points) on 4 vCPUs (AMD EPYC).", "r²SCAN single point with band energies, 2 runs (12 atoms, 36 k-points): 4 s (bands at 36 k-points) and 11 s (bands at 97 k-points) on 16 vCPUs (AMD EPYC).", "r²SCAN+SOC single point with band energies (12 atoms, 36 k-points, with a search for the band edges over many further k-points): 28 s on 16 vCPUs (Intel Xeon).", "Together these used 14 vCPU-minutes."]}}